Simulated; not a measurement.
{"formula": "Rb2CdCl4", "space_group": "I4/mmm", "property": "point defect", "of": {"defect": "interstitial Cl"}, "method": {"name": "r²SCAN+rVV10 supercell at one k-point, searched from several starting structures in PBEsol, corrected for its size, and set against HSE06's band edges", "program": "VASP 6.6.1, with our DFT code for the band edges and the permittivity, and pydefect 0.10.1 for the correction"}, "notes": ["Charges from +1 to −1 were calculated, in a supercell of 56 atoms whose images lie 10.3 Å apart. There, at one mean-value k-point, away from Γ, VASP relaxed nine defect structures with PBEsol, and then, with r²SCAN+rVV10, the best at each charge that the defect held. A relaxation stops, often at its first step in the second functional, once it is predicted to gain under 4 meV more in the first or 8 meV in the second, and that gain is counted. One that runs out of steps may have up to 50 meV left. The size correction (after Kumagai and Oba) uses a static permittivity of 5.1 to 11.2 by axis.", "The remaining notes are on the crystal's structure and ground state.", "The gap of a halide in r²SCAN+rVV10 is typically 25 to 35% too narrow, by our tests."], "caution": "The crystal's structure or ground state is in some doubt; see the notes after the results.", "values": {"host_band_gap_eV": 4.58, "stable_charges": [1, 0, -1], "transition_levels": [{"charges": "+1/0", "above_valence_band_eV": 1.24, "below_conduction_band_eV": 3.34}, {"charges": "0/-1", "above_valence_band_eV": 1.49, "below_conduction_band_eV": 3.09}], "formation_energy_with_fermi_level_at_valence_band_top_eV": {"+1": 0.34, "0": 1.58, "-1": 3.08}, "formation_energy_with_fermi_level_in_mid_gap_eV": 0.78, "growth_for_these_energies": {"favours_the_defect": "most", "chemical_potentials_from_elements_at_0_K_eV": {"Cl": -1.2}, "in_equilibrium_with": ["the phases into which the crystal would decompose, in its place", "Cl₂ gas at 1000 K and 1 bar"]}, "opposite_growth": {"chemical_potentials_from_elements_at_0_K_eV": {"Cl": -2.26}, "in_equilibrium_with": ["the phases into which the crystal would decompose, in its place", "elemental Cd", "solid Rb₄CdCl₆ from the Materials Project", "solid RbCdCl₃ from the Materials Project"], "adds_to_formation_energy_eV": 1.06}, "unpaired_electrons": {"+1": 0, "0": 1, "-1": 0}, "capture_of_a_carrier": {"charge_before": 0, "captures": "electron", "zero_phonon_line_eV": 3.09, "relaxation_energy_eV": 1.83, "mean_phonon_energy_meV": 28, "huang_rhys_factor": 65.5, "classical_barrier_to_nonradiative_capture_eV": 0.22, "emission_peak_if_radiative_eV": 1.26, "emission_width_at_300_K_eV": 0.76}}, "structure": {"cell": {"a": 5.17, "c": 16.116}, "sites": [["Rb", "4e", 0, 0, 0.3605], ["Cd", "2a", 0, 0, 0], ["Cl", "4c", 0, 0.5, 0], ["Cl", "4e", 0, 0, 0.1613]], "relaxed_in": "r²SCAN+rVV10", "starting_structure": "a calculated one from the Materials Project"}, "ground_state": {"method": "r²SCAN+rVV10", "program": "our DFT code", "energy_above_hull_meV_per_atom": 16, "magnetic_order": "none"}, "notes_on_the_results": {"notes": ["Aligned by the mean electrostatic potential, HSE06's valence-band top lies 0.51 eV below r²SCAN+rVV10's, and its conduction-band bottom 0.25 eV above r²SCAN+rVV10's, whose gap is 3.82 eV with the supercell's settings. Unless it is said below, a deep level stays put while those edges move, so its depth changes by that edge's shift.", "At a charge of −1, it has 4 Rb at 3.13 Å and 6 Cl at 3.58 to 3.77 Å. At a charge of 0, with one unpaired electron and 94% of the atoms' spin on two Cl, it has 1 Cl at 2.63 Å and 1 Rb at 3.16 Å. At a charge of +1, it has 2 Cl at 2.30 Å.", "These energies put the crystal 16 meV per atom above its competing phases of other formulas, which is within the functional's error, so it is taken as level with them, which narrows the chemical potentials' range or fixes them. From its element at 0 K, whatever else that would form, it costs 1.20 eV less.", "At a charge of 0 the defect can capture an electron from the conduction-band bottom, which frees 3.09 eV. The atoms then move, by 8.9 amu^½ Å in mass-weighted distance, and give 1.83 eV to phonons, so the emission peaks at 1.26 eV. Of that relaxation, 0.42 eV is the correction for the cell's size, mostly for the ions' polarisation beyond it. The motion and its forces are only those within the cell. By the forces that set off that motion, the phonons' mean energy is 28 meV, and so the Huang–Rhys factor is 65. That makes the band 0.53 eV wide at half its height in the cold, and 0.76 eV at 300 K. The two states' parabolas cross 0.22 eV up, which is the classical barrier to capture without light. Any error in HSE06's gap passes into these energies. Stiff modes rule the phonons' mean energy, so the Huang–Rhys factor is a lower bound. The electron is taken from its band's edge, though by this method it first traps itself in this crystal, by perhaps 0.16 eV, which would lower the zero-phonon line by as much. In our tests in GaN, this method's emission peaks were 0.15 to 0.9 eV too low.", "Cl₂ is taken as no richer than at 1000 K and 1 bar, and all else is at 0 K. With the Fermi level less than 1.51 eV below the conduction-band bottom its energy is below zero, so it would form until it had pushed the Fermi level back.", "Each charge's spin was chosen at a k-point that splits degenerate levels, and in PBEsol unless another came close there, so a higher one may be the true one. Only its likeliest places were calculated, so a lower one may have been missed. Only the nearest neighbours are listed, so longer bonds may be left out. HSE06 often makes so wide a gap too narrow, by a few tenths of an eV or, in the widest, by over 2 eV, so levels may lie further from one edge or both than is given, and one just inside the true gap may be missed. The edges' error also passes into the formation energies of charged states, and of those with a shallow or localised carrier.", "The remaining notes are on the crystal's structure and ground state.", "Learned potentials relaxed some other structures of this formula and put them higher, and DFT didn't calculate them, so one may still be lower."], "on_the_method": {"known_error": "This sort of defect wasn't checked systematically, but donors' levels deeper than 0.1 eV were 0.4 eV from measured ones on average, and anion vacancies' 0.6 eV; formation energies were 0.5 eV off for Schottky and Frenkel pairs, nearly all in halides, and a like calculation of neutral oxygen vacancies was 0.8 eV off."}}, "run_times": {"this_property": ["Our DFT code, r²SCAN single point, 2 runs (7 atoms): 6 s (75 k-points) and 11 s (200 k-points) on 4 vCPUs (AMD EPYC).", "Our DFT code, r²SCAN single point with band energies, 2 runs (7 atoms, 75 k-points): 8 s (bands at 14 k-points) and 11 s (bands at 50 k-points) on 4 vCPUs (AMD EPYC).", "Our DFT code, HSE06 single point with band energies (7 atoms, 32 k-points, bands at 2 k-points): 21 s on 16 vCPUs (AMD EPYC).", "Our DFT code, r²SCAN single point with band energies (7 atoms, 147 k-points, bands at 4 k-points): 11 s on 4 vCPUs (AMD EPYC).", "Our DFT code, r²SCAN DFPT Γ-point phonons, permittivity and Born charges with their ground state (7 atoms, 75 k-points, further k-points of its own for the field's response): 26 s on 16 vCPUs (AMD EPYC).", "pydefect, finite-size charge corrections, 11 runs: 2 to 3 s each on 4 vCPUs, summing to 25 s.", "Its runs, timed or not, include those on the perfect crystal, and any on an element, but not those behind its hull of competing phases."]}}